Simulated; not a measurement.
{"fragment": "SiHN(CH3)2", "formula": "SiC2H7N", "face": "ZrSi₂(021)", "about": "Part of a network of reactions for the thermal atomic layer deposition of ZrSi2 on itself. The slab was cut from the crystal at rev-vdW-DF2's lattice (a = 3.698, b = 14.789, c = 3.674 Å), and is 8.9 Å thick, with its lowest 56% of atoms held and Si outermost. In rev-vdW-DF2 it had the lowest surface energy, by only 2.8%, of 36 endings of 9 low-index faces that aren't polar, each in its smallest cell, at chemical potentials midway between those of the film's equilibria with its two neighbouring solids. In rev-vdW-DF2's tests of this slab with Cl, CO and an adatom, a finer k-mesh than the energies' moved an energy of adsorption by up to 0.02 eV (1.3%), a wider cell (where the site was the same) by 0.03 eV (2.3%), and more held layers by 0.10 eV (7.1%), where the percentages are of those energies' mean size. By rev-vdW-DF2's static energies this ending would take up more Si even at the film's Si-poor limit, so a lone fragment here binds to a face that would probably be partly covered.", "method": "Plane-wave PAW DFT. rev-vdW-DF2 made the structures and vibrations, from starts that learned potentials proposed, and r²SCAN+rVV10, optB88-vdW and RPBE are single points on those structures. optB88-vdW is close kin to rev-vdW-DF2, so their agreement shows little, and RPBE has no dispersion, so it binds large fragments too weakly. A star marks what is adsorbed. Each fragment is alone in its cell on a clean face, where a film that grows is crowded and rough. Energies are electronic, with no zero-point energy unless they say so. The slab is Zr18Si36, with its lowest 30 atoms held, in a cell of 0.92 nm² by 27.5 Å, with a dipole correction. Its k-mesh is 2×2 shifted for structures and 3×3 for energies, which are extrapolated from a Gaussian smearing of 0.2 eV. Each energy had a search for lower electronic states. rev-vdW-DF2's also tested for a magnet, and the other methods have spin only where it found one. Free molecules and solids were relaxed in rev-vdW-DF2 too, in cells and meshes of their own, and each method has one cutoff for them and the slab. Atoms count as bonded within 1.22 times the sum of their covalent radii plus 0.1 Å, and hollows of different stacking aren't told apart. Wavenumbers are with the slab held still, so by the reduced mass the stretch of a bond to one of its atoms is too low, by up to about half where that atom is much the lighter.", "search": "The learned potential PET-MAD relaxed 112 starts, which were made by docking it at random sites. It then tried 64 changes to the lowest. Another learned potential relaxed 144 more starts. DFT relaxed 5 of the proposed structures.", "known_errors": ["Against 9 binding energies of H, O and small molecules on Ru, Rh and Ir, derived from measurements, the mean absolute error was 0.33 eV (29% of the mean size) in rev-vdW-DF2, 0.49 (43%) in r²SCAN+rVV10, 0.33 (29%) in optB88-vdW and 0.29 (25%) in RPBE. In rev-vdW-DF2, all of them were too strong. RPBE's error is mostly that of NH₃ and two alkanes, which it binds too weakly or not at all. In rev-vdW-DF2, 7 differences between them of over 0.2 eV (0.61 on average) were 25% off, and 100% had the right sign. So rev-vdW-DF2 missed our pass mark (0.2 eV and 25%, with differences under 50% off and 85% right in sign). Trends between faces are barely tested. No measured case had a halogen, a precursor or a large ligand, or was on Mo or a compound.", "A random 75 early fragments were searched again, about three times as hard and from another seed. In rev-vdW-DF2 that found a state over 0.1 eV lower (3% of a mean formation energy) in 6 of them, by at most 0.8 eV. The larger ones among them had had about 50 to 65 starts on PET-MAD, where later ones have 112."], "first_starts_that_became_something_else_on_PET-MAD": {"N(CH3)2* + SiH*": 1}, "formation_energy_eV": {"reaction": "2 CH4(g) + NH3(g) + SiH4(g) → SiHN(CH3)2* + 4 H2(g)", "rev-vdW-DF2": 0.51, "r²SCAN+rVV10": 0.65, "optB88-vdW": 0.56, "RPBE": 1.67, "range": "1.16 eV, 137% of their mean size (0.14 eV without RPBE)", "signs": "agree"}, "in_rev-vdW-DF2": {"bonded": "Si to 2 Si and 2 Zr; H to 1 Zr", "bonds_to_the_slab_Å": {"Si10–Si(s)": [2.34, 2.36], "Si10–Zr(s)": [2.85, 3.0], "H11–Zr(s)": [2.09]}, "own_bonds_Å": {"C1–N5": 1.46, "N5–C6": 1.46, "N5–Si10": 1.72, "Si10–H11": 1.6}, "bader_charge_e": -0.14, "bader_charges_e": {"C1": 0.34, "N5": -1.44, "C6": 0.34, "Si10": 1.19}, "work_function_eV": {"clean": 4.95, "with_it": 4.15}, "d_band_centre_of_the_bonded_atoms_when_clean_eV": 1.29, "largest_move_of_a_slab_atom_Å": 0.17, "wavenumbers_cm-1": "44 51 61 126 170 174 209 259 291 339 375 550 673 967 1051 1078 1121 1142 1201 1261 1396 1419 1423 1432 1446 1465 1517 2877 2882 2939 2945 3000 3003", "poses_and_their_eV_above_it_on_the_structures_mesh": [["Si to 2 Si and 2 Zr; H to 1 Zr", 0.0], ["N to 1 Si; Si to 2 Si and 1 Zr", 0.05], ["N to 1 Zr; Si to 2 Si and 2 Zr", 0.09]], "structure_Å": "C1 0.00 0.00 3.33; H2 0.30 -0.87 2.74; H3 0.49 -0.07 4.32; H4 -1.10 -0.05 3.49; N5 0.40 1.23 2.67; C6 0.03 2.45 3.39; H7 0.39 3.34 2.85; H8 0.48 2.44 4.39; H9 -1.07 2.54 3.50; Si10 0.55 1.27 0.95; H11 1.39 2.62 0.78; Zr(s) -0.29 -0.54 -1.29; Zr(s) 1.80 2.55 -1.27; Si(s) -1.11 2.11 -0.46; Si(s) 2.25 -0.11 0.07"}, "run_times": ["a search for a fragment's poses with the learned potential PET-MAD (65 atoms): 415 s on 16 vCPUs (AMD EPYC).", "relaxations with a learned potential, and not DFT (65 atoms): 17 s on one shared H100.", "rev-vdW-DF2 relaxation of a slab, 6 runs (54 to 65 atoms): 18 to 406 s each on 16 vCPUs (AMD EPYC, Intel Xeon).", "rev-vdW-DF2 single point on a slab, with a search for lower electronic states, 4 runs (54 to 65 atoms): 10 to 330 s each on 16 vCPUs (AMD EPYC, Intel Xeon).", "r²SCAN+rVV10 single point on a slab, with a search for lower electronic states, 2 runs (54 to 65 atoms): 67 to 227 s each on 16 vCPUs (AMD EPYC, Intel Xeon).", "optB88-vdW single point on a slab, with a search for lower electronic states, 2 runs (54 to 65 atoms): 28 to 75 s each on 16 vCPUs (AMD EPYC, Intel Xeon).", "RPBE single point on a slab, with a search for lower electronic states, 2 runs (54 to 65 atoms): 39 to 42 s each on 16 vCPUs (Intel Xeon).", "rev-vdW-DF2 force constants of an adsorbate by finite differences in the DFT code, 2 runs (65 atoms): 362 to 533 s each on 16 vCPUs (Intel Xeon)."]}